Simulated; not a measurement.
{"formula": "RaMn2Sb2", "space_group": "I4/mmm", "property": "relaxed structure and formation energy", "method": {"name": "r²SCAN+rVV10", "program": "dft", "known_error": "On compounds with a large volume per atom in our tests, it missed measured formation enthalpies by 0.06 eV per atom and volumes by 1.7% on average."}, "notes": ["DFT took every step of the relaxation. No distortion of lower symmetry was looked for, except any that an order of spins or orbitals brings, so the crystal may be unstable against one.", "The values with spin–orbit coupling rest on a further run, with no atom moved and the spins started along c. All the others leave it out.", "The hull is built from a list of measured and predicted phases of these elements, in the same method. Most of those were relaxed by a learned potential and then loosely by DFT, which in a few left the potential's cell as it was.", "In our tests the cohesive energies of 22 transition metals missed by 0.4 eV per atom on average, and a compound carries its elements' errors in proportion.", "Our list of phases has no other structure of this formula, so none was compared.", "Nearly all the compounds of Ra from which the hull is built are copies of like elements' compounds, so a missing competing phase is likelier than usual.", "Radium has no stable isotope, so this crystal is radioactive.", "Without a U, the gap in r²SCAN+rVV10 of a compound with moments on an open d shell can be several times too narrow.", "r²SCAN+rVV10 can choose the wrong magnetic order, or give one to a crystal that really has none."], "values": {"formation_energy_eV_per_atom": -0.708, "energy_above_hull_meV_per_atom": 0, "cohesive_energy_eV_per_atom": 3.55, "band_gap_eV": 0.6, "gap_is_direct": false, "least_direct_gap_eV": 0.82, "density_g_per_cm3": 6.71, "volume_Å3_per_atom": 28.67, "magnetic_order": "antiferromagnetic", "kind_of_order_is_decided_in_this_method": true, "net_moment_μB_per_formula_unit": 0.0, "formation_energy_with_spin_orbit_eV_per_atom": -0.708, "band_gap_with_spin_orbit_eV": 0.51, "dimensions_of_bonding": 3, "is_polar": false, "nearest_neighbours_Å": {"Mn–Sb": 2.74, "Ra–Sb": 3.73}, "neighbours": {"Ra": "8 Sb at 3.73 Å, 8 Mn at 4.25 Å and 4 Ra at 4.44 Å", "Mn": "4 Sb at 2.74 Å and 4 Mn at 3.14 Å", "Sb": "4 Mn at 2.74 Å and 4 Ra at 3.73 Å"}, "lowest_mixture_of_other_formulas": [{"formula": "RaMnSb2", "space_group": "I4/mmm", "share_of_atoms": 0.8, "formation_energy_eV_per_atom": -0.738, "structure_is_by_analogy": true}, {"formula": "Mn", "share_of_atoms": 0.2}], "energy_above_that_mixture_meV_per_atom": -118}, "structure": {"cell": {"a": 4.445, "c": 14.51}, "sites": [["Ra", "2a", 0, 0, 0], ["Mn", "4d", 0, 0.5, 0.25], ["Sb", "4e", 0, 0, 0.361]], "relaxed_in": "r²SCAN+rVV10", "before_relaxation": {"source": "a guess, made by putting other elements into another crystal's structure, with its cell estimated from like compounds, by learned potentials and a fit to DFT's volumes", "space_group": "I4/mmm", "cell": {"a": 4.38, "c": 15.87}, "sites": [["Ra", "2a", 0, 0, 0], ["Mn", "4d", 0, 0.5, 0.25], ["Sb", "4e", 0, 0, 0.3647]]}}, "notes_on_the_results": {"notes": ["The formation energy is relative to bcc Ra, antiferromagnetic δ-Mn (lower in r²SCAN+rVV10 than its usual form) and rhombohedral Sb.", "The relaxed crystal is itself among the listed phases, one built by analogy with a form of BaMn₂Sb₂.", "The band gap is indirect, from a point near k = (0.05, 0.05, 0) to a point near k = (0, 0, 0.65). At their nearest, the two edges' k-points lie 0.30 Å⁻¹ apart. The least direct gap lies at a point near k = (0, 0, 0.65). Here k is in the reciprocal axes of the conventional cell."]}, "run_times": {"relaxation_and_ground_state": ["r²SCAN+rVV10 single point, 14 runs (spin-polarised): from 17 s (5 atoms, 243 k-points, light settings) to 79 s (5 atoms, 800 k-points) on 4 vCPUs, summing to 6.9 min.", "r²SCAN+rVV10 single point, 5 runs (10 atoms, spin-polarised, light settings): from 10 s (128 k-points) to 19 s (144 k-points) on 16 vCPUs, summing to 72 s.", "r²SCAN+rVV10 relaxation, 2 runs (5 atoms, spin-polarised): 27 s (256 k-points, 3 steps) and 60 s (243 k-points, 8 steps) on 16 vCPUs (AMD EPYC).", "r²SCAN+rVV10 relaxation (5 atoms, 147 k-points, spin-polarised, 6 steps): 2.4 min on 4 vCPUs (Intel Xeon).", "r²SCAN+rVV10 single point with band energies (5 atoms, 288 k-points, bands at 87 k-points, spin-polarised): 28 s on 16 vCPUs (Intel Xeon).", "r²SCAN+rVV10 single point with band energies, 4 runs (5 atoms, spin-polarised): from 28 s (100 k-points, bands at 11 k-points) to 44 s (288 k-points, bands at 35 k-points) on 4 vCPUs, summing to 2.4 min.", "r²SCAN+rVV10+SOC single point with band energies (5 atoms, 100 k-points, bands at 11 k-points): 2.0 min on 4 vCPUs (Intel Xeon).", "Together these used 1.7 vCPU-hours."]}}